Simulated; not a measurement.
{"subject": "A step of wet etching: the B–O bond of B(OH)₂–OSi(OH)₃, attacked in water by OH⁻, with no further water molecules", "context": "The cluster is a free molecule that stands for one site of borosilicate glass, with no lattice to hold it. The etchant is met in TMAH, KOH and ammonia baths. Clusters and etchants are crossed systematically, so this needn't be a workable etch, and one step's rate isn't a film's etch rate.", "cluster_smiles": "O[Si](O)(O)[O:2][B:1](O)O", "etchant_smiles": "[OH-:3]", "numbered_atoms": "1 is the centre, 2 leaves it, and 3 or an atom like it attacks. Protons on N, O, S and halogens are free to move, so the names are of the starting forms.", "total_charge": -1, "method": {"search": "A learned potential (OrbMol-v2), with a correction for the solvent that we fitted to DFT, searched at random for the complexes, intermediates and saddles, with protons passing directly or by way of the other molecules. It kept only paths on which the named etchant breaks the named bond, though a water may bind the centre too, and which leave the cluster's other bonds whole. So an attack by another of the molecules, on another bond or on a capping group may be faster. Most of that search ran on a quicker network that we taught to copy the potential, which then refined the lowest. All structures are closed shells, so no path by way of radicals, or of the solid's own electrons and holes, was searched.", "structures_and_vibrations": "B3LYP-D4 in PySCF, in a C-PCM continuum of water with SMD's radii (but at least 2 Å for metals), then converged the lowest candidates, followed each saddle downhill to both its ends by relaxations in short steps, and gave the vibrations, by differences of its forces. Its basis is def2-SVP on H to F, and def2-TZVP on heavier atoms without the main groups' f functions, with diffuse functions on N, chalcogens and halogens. Every structure, vibration and energy here is from DFT or beyond. ", "energies": "Final energies are single points by PySCF, in the def2-TZVPD basis with density fitting, in SMD's continuum of water at 25 °C, with SMD18's radii for Br and I and at least 2 Å for each metal. Elements past Kr have def2's scalar-relativistic core potentials, and there is no other relativity, no spin–orbit coupling and no counterpoise correction. The second continuum is C-PCM, with 1.2 times the van der Waals radii (1.32 Å for H, and at least 2.4 Å for metals) and no surface tensions. The values in a vacuum are on the same structures. There most ions with two or more negative charges don't bind their last electrons, which only the basis holds in. CCSD(T) is a composite estimate of its basis limit in a vacuum, with ωB97M-V's solvation energy added: Hartree–Fock in quadruple zeta, MP2's correlation extrapolated from triple and quadruple zeta (both by PySCF), and Psi4's DLPNO-CCSD(T) less its local MP2 in triple zeta, with its normal cut-offs, but for a tight one on pairs and looser ones on triples. The bases are jun-cc-pV(n+d)Z for H, B to F and Al to Cl, cc-pwCVnZ for the d block, and aug-cc-pwCVnZ less its highest diffuse shell for the heavier p block, with core potentials from Cu on. The d block's outer cores and the heavier p block's d shells are correlated, and other cores are frozen. On 14 small reactions of ours, the local approximation was 0.014 eV (0.6% of their mean size) from canonical CCSD(T) on average, and at most 0.04 eV (3%), and bound every complex a little too weakly.", "charges_and_bond_orders": "Charges, Wiberg's bond orders (both in intrinsic atomic orbitals) and frontier levels are ωB97M-V's in SMD. Atoms are numbered by their lines in that point's own structure, and angles are in degrees.", "free_energies": "A free energy adds to each method's energy the zero-point and thermal terms of a rigid rotor and harmonic oscillator, with Grimme's free-rotor entropy for soft modes, at 1 mol/L. Each state is the lowest arrangement that was found for it, with no symmetry number or entropy of conformers, so values are for one bond. Changes of conformer and of hydrogen bonds, the moves of protons away from an intermediate's centre or within the reactants' and products' complexes, and a metal's uptake of water are all taken to be fast.", "barriers_and_rates": "The barrier is the largest rise in free energy along the path, from the separate reactants, their complex, or any intermediate that is reached before that rise's top. B3LYP-D4, with estimated thermal terms, judges which minima off the path are so reached. But where such a minimum seemed deep enough to raise the barrier, and its way in lay within about 30 kJ/mol of that top, ωB97M-V at 25 °C settles it for all methods. Every method's barrier is along the path that is lowest by ωB97M-V, which needn't be its own lowest. Rates are Eyring's, with no tunnelling or recrossing. The continuum is that of pure water at 25 °C at every temperature, which is a rough stand-in for a hot or concentrated bath, and its own entropy is counted in the energy. Bringing molecules together costs a gas's entropy here, so a barrier from the separate reactants probably grows too fast with temperature, by roughly 15 kJ/mol in 100 K, and these rates give no reliable activation energy."}, "known_errors": "These calculations missed their check against measurements, in every method. On 31 measured rates of molecules in water, ωB97M-V's barriers are 13 kJ/mol (17%) off on average, which is over a hundredfold in rate. It orders 49 of 53 clearly different pairs of molecules' rates rightly, but its differences are about as far off as the measured ones are large. Against 19 etch rates of Si, Ge and their compounds, each taken as one site's barrier, it's 27 kJ/mol (30%) off, and orders only 16 of 21 clear pairs rightly, so it doesn't predict selectivities. Its 22 activation energies are 30 kJ/mol (51%) too low on average. No molecule tested an oxidation, fluoride's attack on Si, or any bond of Si or Ge but Si–O, and nothing tested HfO₂, ZrO₂, a low-k film or any III–V compound but AlN. For four reactions of fluoroborates, ωB97M-V's barriers are 16 kJ/mol (17%) off on average. The continuum alone hydrates a small ion too weakly, so with few waters the separate reactants lie too high, by tens of kJ/mol where there are none, and the levels above them are too low. The barrier can still be much higher, with so little water to carry a proton or hydrate the group that leaves. Water's own path also runs in such a bath, so a barrier above water's doesn't mean that this etchant slows the step. In our own tests, three new searches in place of the one, with an earlier and less thorough way of following them up, moved 102 barriers by 4 kJ/mol (6%) on average, 13 of them by over 10, and by at most 26. Converging and vibrating the structures again in a triple-zeta basis on every atom moved 21 smaller cases' barriers by 1.2 kJ/mol (1.4%) on average, and by at most 4. The forces leave out the grid's response. Adding it, on a finer grid, moved 34 structures' free energies by 0.3 kJ/mol on average (0.4% of a typical barrier), and by at most 3.", "separate_reactants": {"about": "The zero of every level is the cluster alone at 1 mol/L, and the etchant together with its waters at 1 mol/L, each in the continuum.", "cluster": {"centre": "B2", "centre's_charge": 0.99, "centre's_neighbours": [{"atoms": "B2–O4", "group": "O(Si), which leaves", "length_ang": 1.375, "bond_order": 0.94, "charge": -0.89, "hydrogen_bonds_accepted": 0}, {"atoms": "B2–O1", "group": "OH", "length_ang": 1.367, "bond_order": 1.01, "charge": -0.75, "hydrogen_bonds_accepted": 0, "angle_from_the_leaving_atom": 121}, {"atoms": "B2–O3", "group": "OH", "length_ang": 1.369, "bond_order": 1.0, "charge": -0.75, "hydrogen_bonds_accepted": 0, "angle_from_the_leaving_atom": 119}], "highest_filled_eV": -11.565, "lowest_empty_eV": 0.49}, "etchant_with_its_waters": {"molecules": "OH⁻", "highest_filled_eV": -9.125}}, "mechanism": "associative: the centre takes a new group, and the bond breaks afterwards", "lowest_path_found": [{"point": "the reactants' complex", "molecules": "BSiH₄O₆⁻ + H₂O", "free_energy_at_25_C_kJ_per_mol": {"ωB97M-V": -69.0, "PBE0-D3(BJ)": -75.3, "r²SCAN-D4": -78.2, "LC-ωPBE-D3(BJ)": -68.7, "CCSD(T)": -70.7, "ωB97M-V in C-PCM": -94.1}, "energy_without_thermal_terms_by_ωB97M-V_kJ_per_mol": -106.2, "centre": "B6", "centre's_charge": 0.96, "centre's_neighbours": [{"atoms": "B6–O5", "group": "O(Si), which leaves", "length_ang": 1.378, "bond_order": 0.97, "charge": -0.9, "hydrogen_bonds_accepted": 0}, {"atoms": "B6–O7", "group": "OH", "length_ang": 1.376, "bond_order": 0.99, "charge": -0.75, "hydrogen_bonds_accepted": 0, "angle_from_the_leaving_atom": 120}, {"atoms": "B6–O8", "group": "OH", "length_ang": 1.369, "bond_order": 1.02, "charge": -0.78, "hydrogen_bonds_accepted": 0, "angle_from_the_leaving_atom": 122}]}, {"point": "saddle 1", "what": "Between the two ends of its descents, B6–O9 forms and H12 moves from O9 to O4.", "unstable_mode_per_cm": "254i", "that_mode_mostly_changes": ["B6–O9"], "free_energy_at_25_C_kJ_per_mol": {"ωB97M-V": -26.8, "PBE0-D3(BJ)": -28.4, "r²SCAN-D4": -35.4, "LC-ωPBE-D3(BJ)": -24.6, "CCSD(T)": -24.1, "ωB97M-V in C-PCM": -46.0}, "energy_without_thermal_terms_by_ωB97M-V_kJ_per_mol": -70.2, "centre": "B6", "centre's_charge": 0.92, "centre's_neighbours": [{"atoms": "B6–O5", "group": "O(Si), which leaves", "length_ang": 1.404, "bond_order": 0.9, "charge": -0.91, "hydrogen_bonds_accepted": 0}, {"atoms": "B6–O7", "group": "OH", "length_ang": 1.41, "bond_order": 0.9, "charge": -0.79, "hydrogen_bonds_accepted": 0, "angle_from_the_leaving_atom": 116}, {"atoms": "B6–O8", "group": "OH", "length_ang": 1.407, "bond_order": 0.91, "charge": -0.79, "hydrogen_bonds_accepted": 0, "angle_from_the_leaving_atom": 118}, {"atoms": "B6–O9", "group": "OH₂", "length_ang": 1.932, "bond_order": 0.31, "charge": -0.72, "hydrogen_bonds_accepted": 0, "angle_from_the_leaving_atom": 99}], "other_changing_bonds": [{"atoms": "O4–H12", "length_ang": 1.535, "bond_order": 0.19}, {"atoms": "O9–H12", "length_ang": 1.034, "bond_order": 0.64}]}, {"point": "intermediate 1", "what": "an adduct", "molecules": "BSiH₆O₇⁻", "free_energy_at_25_C_kJ_per_mol": {"ωB97M-V": -74.4, "PBE0-D3(BJ)": -74.1, "r²SCAN-D4": -77.5, "LC-ωPBE-D3(BJ)": -75.2, "CCSD(T)": -73.6, "ωB97M-V in C-PCM": -96.1}, "energy_without_thermal_terms_by_ωB97M-V_kJ_per_mol": -117.5, "centre": "B6", "centre's_charge": 0.89, "centre's_neighbours": [{"atoms": "B6–O5", "group": "O(Si), which leaves", "length_ang": 1.499, "bond_order": 0.72, "charge": -0.95, "hydrogen_bonds_accepted": 0}, {"atoms": "B6–O7", "group": "OH", "length_ang": 1.467, "bond_order": 0.8, "charge": -0.84, "hydrogen_bonds_accepted": 0, "angle_from_the_leaving_atom": 109}, {"atoms": "B6–O8", "group": "OH", "length_ang": 1.467, "bond_order": 0.79, "charge": -0.84, "hydrogen_bonds_accepted": 0, "angle_from_the_leaving_atom": 112}, {"atoms": "B6–O9", "group": "OH", "length_ang": 1.489, "bond_order": 0.74, "charge": -0.81, "hydrogen_bonds_accepted": 1, "angle_from_the_leaving_atom": 106}]}, {"point": "saddle 2", "what": "Between the two ends of its descents, B6–O5 breaks.", "unstable_mode_per_cm": "178i", "that_mode_mostly_changes": ["O5–B6"], "free_energy_at_25_C_kJ_per_mol": {"ωB97M-V": -21.0, "PBE0-D3(BJ)": -18.9, "r²SCAN-D4": -25.5, "LC-ωPBE-D3(BJ)": -15.3, "CCSD(T)": -18.2, "ωB97M-V in C-PCM": -35.1}, "energy_without_thermal_terms_by_ωB97M-V_kJ_per_mol": -62.9, "centre": "B6", "centre's_charge": 0.94, "centre's_neighbours": [{"atoms": "B6–O5", "group": "O(Si), which leaves", "length_ang": 2.254, "bond_order": 0.21, "charge": -1.14, "hydrogen_bonds_accepted": 0}, {"atoms": "B6–O7", "group": "OH", "length_ang": 1.386, "bond_order": 0.95, "charge": -0.77, "hydrogen_bonds_accepted": 0, "angle_from_the_leaving_atom": 96}, {"atoms": "B6–O8", "group": "OH", "length_ang": 1.388, "bond_order": 0.94, "charge": -0.77, "hydrogen_bonds_accepted": 0, "angle_from_the_leaving_atom": 99}, {"atoms": "B6–O9", "group": "OH", "length_ang": 1.397, "bond_order": 0.91, "charge": -0.75, "hydrogen_bonds_accepted": 1, "angle_from_the_leaving_atom": 98}], "other_imaginary_modes_counted_as_real_per_cm": ["21i"]}, {"point": "the products' complex", "molecules": "SiH₃O₄⁻ + BH₃O₃", "free_energy_at_25_C_kJ_per_mol": {"ωB97M-V": -65.5, "PBE0-D3(BJ)": -72.7, "r²SCAN-D4": -75.5, "LC-ωPBE-D3(BJ)": -64.5, "CCSD(T)": -67.0, "ωB97M-V in C-PCM": -89.6}, "energy_without_thermal_terms_by_ωB97M-V_kJ_per_mol": -104.7, "centre": "B6", "centre's_charge": 0.96, "centre's_neighbours": [{"atoms": "B6–O5", "group": "OH(Si), which leaves", "length_ang": 5.491, "bond_order": 0, "charge": -0.93, "hydrogen_bonds_accepted": 0}, {"atoms": "B6–O7", "group": "OH", "length_ang": 1.373, "bond_order": 1.0, "charge": -0.78, "hydrogen_bonds_accepted": 0}, {"atoms": "B6–O8", "group": "OH", "length_ang": 1.388, "bond_order": 0.96, "charge": -0.77, "hydrogen_bonds_accepted": 0}, {"atoms": "B6–O9", "group": "OH", "length_ang": 1.359, "bond_order": 1.05, "charge": -0.81, "hydrogen_bonds_accepted": 0}], "imaginary_modes_counted_as_real_per_cm": ["20i"]}], "barrier": {"at_25_C_kJ_per_mol": {"ωB97M-V": 53.4, "PBE0-D3(BJ)": 56.4, "r²SCAN-D4": 52.7, "LC-ωPBE-D3(BJ)": 59.9, "CCSD(T)": 55.4, "ωB97M-V in C-PCM": 61.0}, "range_over_the_methods_kJ_per_mol": 8.3, "that_range_as_percent_of_ωB97M-V's_barrier": 16, "by_ωB97M-V_it_runs": "from intermediate 1 to saddle 2", "its_parts_by_ωB97M-V_kJ_per_mol": {"energy_in_a_vacuum": 85.8, "the_continuum": -31.3, "zero_point_energy": -0.2, "thermal_enthalpy": -0.4, "minus_T_times_entropy": -0.6}, "the_same_rise_by_the_structures'_B3LYP-D4_kJ_per_mol": 48.5}, "rates": [{"celsius": 25, "barrier_by_ωB97M-V_kJ_per_mol": 53.4, "log10_of_the_rate_per_second_with_1_mol_per_L_of_etchant": {"ωB97M-V": 3.4, "PBE0-D3(BJ)": 2.9, "r²SCAN-D4": 3.6, "LC-ωPBE-D3(BJ)": 2.3, "CCSD(T)": 3.1, "ωB97M-V in C-PCM": 2.1}, "log10_of_the_dilute_rate_constant_from_the_separate_reactants_by_ωB97M-V_L_per_mol_s": "so high that the reactants' meeting would limit it"}, {"celsius": 80, "barrier_by_ωB97M-V_kJ_per_mol": 53.4, "log10_of_the_rate_per_second_with_1_mol_per_L_of_etchant": {"ωB97M-V": 5.0, "PBE0-D3(BJ)": 4.4, "r²SCAN-D4": 4.9, "LC-ωPBE-D3(BJ)": 4.0, "CCSD(T)": 4.7, "ωB97M-V in C-PCM": 3.8}}], "net_reaction": {"about": "That bond's reaction with the neutral reagent, between separate molecules in the continuum with no explicit water, each at 1 mol/L but for water, which is pure. Against eight measured equilibria, ωB97M-V's net reactions are 28 kJ/mol (109%) too favourable for the four in which HF replaces a borate's OH, and 6 (47%) off on average for the rest.", "smiles": "O + OB(O)O[Si](O)(O)O >> OB(O)O + O[Si](O)(O)O", "free_energy_at_25_C_kJ_per_mol": {"ωB97M-V": -10.5, "PBE0-D3(BJ)": -11.5, "r²SCAN-D4": -11.2, "LC-ωPBE-D3(BJ)": -10.7, "CCSD(T)": -9.6, "ωB97M-V in C-PCM": -9.5}, "energy_without_thermal_terms_by_ωB97M-V_kJ_per_mol": 4.2}, "starts_in_the_search": 10919, "series": ["B–OSi(OH)₃, with OH or F on the centre, in which what changes is the number of F groups on the centre", "B(OH)₂ bound to a bridge, in which what changes is the group that leaves", "B(OH)₂–OSi(OH)₃ with each etchant"], "structures_ang": {"the separate cluster": ["O 2.422 1.452 0.560", "B 1.533 0.458 0.258", "O 1.956 -0.838 0.142", "O 0.203 0.745 0.060", "Si -1.135 -0.137 -0.262", "O -1.400 -1.011 1.094", "O -0.992 -1.056 -1.603", "O -2.360 0.864 -0.652", "H 2.009 2.328 0.617", "H 2.907 -0.954 0.293", "H -2.158 -1.614 1.121", "H -0.351 -1.783 -1.606", "H -2.633 1.546 -0.021"], "the reactants' complex": ["O -0.686 -0.418 -2.601", "Si -0.437 -0.470 -0.969", "O 1.023 -0.828 -0.471", "O -1.641 -1.514 -0.528", "O -0.849 1.044 -0.368", "B -0.061 1.860 0.415", "O -0.534 3.077 0.848", "O 1.206 1.504 0.790", "O 1.305 -2.532 1.543", "H -0.071 0.120 -3.120", "H 1.227 -1.991 2.343", "H -1.630 -1.825 0.388", "H -1.436 3.255 0.541", "H 1.390 0.600 0.402", "H 1.193 -1.882 0.787"], "saddle 1": ["O 0.656 2.887 0.199", "Si 0.008 1.500 -0.440", "O -1.516 2.062 -0.793", "O 0.785 0.838 -1.654", "O -0.076 0.414 0.812", "B -0.271 -0.976 0.774", "O -1.448 -1.422 0.141", "O 0.138 -1.731 1.889", "O 1.086 -1.423 -0.527", "H 1.561 2.820 0.535", "H -2.066 1.476 -1.333", "H 1.045 -0.579 -1.122", "H -1.596 -2.369 0.270", "H 0.903 -1.335 2.329", "H 0.791 -2.164 -1.079"], "intermediate 1": ["O 0.138 -2.314 1.787", "Si 0.623 -1.021 0.896", "O 0.850 0.309 1.841", "O 2.065 -1.582 0.331", "O -0.443 -0.649 -0.255", "B -0.638 0.689 -0.902", "O -1.815 0.627 -1.775", "O 0.527 1.086 -1.701", "O -0.790 1.670 0.207", "H -0.717 -2.249 2.236", "H 0.325 1.058 1.460", "H 2.571 -0.991 -0.245", "H -2.579 0.290 -1.286", "H 0.625 0.503 -2.466", "H -0.743 2.576 -0.128"], "saddle 2": ["O -0.076 2.518 0.948", "Si -0.928 1.190 0.405", "O -0.824 1.179 -1.262", "O -2.461 1.725 0.786", "O -0.489 -0.200 1.007", "B 0.999 -1.402 -0.185", "O 0.915 -2.548 0.589", "O 2.102 -0.572 -0.037", "O 0.322 -1.380 -1.406", "H 0.887 2.419 0.948", "H -0.461 0.323 -1.572", "H -3.185 1.137 0.528", "H 1.467 -2.501 1.383", "H 2.128 0.141 -0.691", "H -0.396 -2.029 -1.442"], "the products' complex": ["O -2.527 1.208 -1.288", "Si -1.458 1.053 -0.027", "O -1.359 -0.568 0.385", "O 0.009 1.565 -0.278", "O -2.335 1.833 1.147", "B 2.112 -1.164 -0.031", "O 0.997 -1.903 0.279", "O 3.295 -1.888 -0.059", "O 2.134 0.168 -0.298", "H -2.219 0.897 -2.152", "H -2.178 -1.057 0.553", "H 1.242 0.681 -0.274", "H 0.149 -1.400 0.309", "H 4.056 -1.333 -0.282", "H -1.914 1.909 2.015"]}, "run_times": ["search by a learned potential (OrbMol-v2) plus a model of solvation, 2 runs (13 to 15 atoms): 172 to 824 s each on 16 vCPUs (AMD EPYC).", "convergence of saddles, with the descents to their ends, by B3LYP-D4 in C-PCM water, in PySCF, 2 runs (15 atoms): 380 to 394 s each on 4 vCPUs (AMD EPYC).", "relaxation of the lowest candidates by B3LYP-D4 in C-PCM water, in PySCF, 8 runs (2 to 15 atoms): 13 to 257 s each on 4 vCPUs (AMD EPYC).", "vibrations by B3LYP-D4 in C-PCM water, in PySCF, 6 runs (13 to 15 atoms): 136 to 172 s each on 16 vCPUs (AMD EPYC, Intel Xeon).", "search by a learned potential (OrbMol-v2) plus a model of solvation, 4 runs (2 to 9 atoms): 10 to 208 s each on 4 vCPUs (AMD EPYC).", "vibrations by B3LYP-D4 in C-PCM water, in PySCF, 4 runs (2 to 9 atoms): 4 to 62 s each on 4 vCPUs (AMD EPYC).", "def2-TZVPD single points in PySCF, in four functionals in SMD water, and in ωB97M-V also in C-PCM and a vacuum, 10 runs (2 to 15 atoms): 11 to 293 s each on 4 vCPUs (AMD EPYC, Intel Xeon)."]}